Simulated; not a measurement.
{"formula": "Cu3SbSe3", "space_group": "Pnma", "property": "the gap and the moments in a hybrid functional", "method": {"name": "a hybrid functional, starting from the crystal as relaxed in r²SCAN", "program": "dft", "settings": {"hybrid": "PBE0"}, "run_in": "PBE0", "as_run": ["The DFT code calculated the crystal as relaxed in r²SCAN, with no atom moved, in PBE0, which has 25% exact exchange at every range, with the rest of exchange and correlation from PBE."], "in_general": "Bands and any moments are made self-consistent in the hybrid from the ground state's magnetic order, with atoms held and without spin–orbit coupling. The less a crystal screens, the more exact exchange it needs. In our tests against 125 nonmagnetic solids' measured gaps, HSE06 was mostly nearer where PBE0 gave under 5 eV, which averaged 0.5 too wide. PBE0 was nearer above. Beyond 6.5 eV both fell short. The DFT code gives the levels and the moments, and our own scripts find the band edges among them."}, "notes": ["The DFT code calculated the crystal as relaxed in r²SCAN, with no atom moved, in PBE0, which has 25% exact exchange at every range, with the rest of exchange and correlation from PBE."], "values": {"band_gap_by_PBE0_in_eV": 1.96}, "structure": {"cell": {"a": 8.017, "b": 10.604, "c": 6.829}, "sites": [["Cu", "4c", 0.209, 0.25, 0.0532], ["Cu", "8d", 0.1034, 0.0508, 0.2269], ["Sb", "4c", 0.2472, 0.25, 0.6165], ["Se", "4c", 0.0089, 0.25, 0.3555], ["Se", "8d", 0.1576, 0.0598, 0.8449]], "relaxed_in": "r²SCAN", "starting_structure": "a measured one from the Crystallography Open Database"}, "notes_on_the_results": {"notes": ["Band gap (PBE0): 1.96 eV, indirect, from Γ to a point near k = (0, 0.23, 0.27). At their nearest, the two edges' k-points lie 0.28 Å⁻¹ apart. The least direct gap is 2.16 eV, at a point near k = (0.16, 0, 0). r²SCAN's own gap is 0.73 eV, from Γ to the zone-boundary point k = (0, 0.5, 0.5), and its least direct gap is 0.89 eV. Here k is in the reciprocal axes of the conventional cell."]}, "run_times": {"this_calculation": ["PBE0 single point (28 atoms, 36 k-points): 3.6 min on 32 vCPUs (Intel Xeon).", "PBE0 single point with band energies (28 atoms, 36 k-points, bands at 8 k-points): 3.5 min on 32 vCPUs (AMD EPYC).", "Together these used 3.8 vCPU-hours."]}}